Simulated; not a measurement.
{"formula": "ScMnNiP2", "space_group": "I-4m2", "property": "magnetic ordering temperature, exchange couplings and magnons", "method": {"name": "r²SCAN linear response, with a classical Monte Carlo", "program": "The DFT code and UppASD 6.0.2"}, "notes": ["The spins are turned slightly, with all the electrons free to relax, and the energy is mapped on E = −Σ J e·e over pairs of unit vectors, so a positive J favours parallel spins.", "The Curie–Weiss temperature is much rougher than an ordering temperature, and can have the wrong sign where couplings compete.", "A coupling's neighbours are the number of such pairs that an atom of its first site has, on average.", "The remaining notes are on the crystal's structure and ground state.", "r²SCAN can give a metal moments that are too large, or that the real one lacks, and can choose the wrong order."], "caution": "Some of these results are doubtful; see the notes after them.", "structure": {"cell": {"a": 3.74, "c": 9.685}, "sites": [["Sc", "2a", 0, 0, 0], ["Mn", "2c", 0, 0.5, 0.25], ["Ni", "2d", 0, 0.5, 0.75], ["P", "4e", 0, 0, 0.3844]], "relaxed_in": "r²SCAN", "starting_structure": "a calculated one from the Alexandria database"}, "values": {"neel_temperature_K": 557, "mean_field_temperature_K": 670, "curie_weiss_temperature_K": 430, "model_keeps_the_order": true, "magnon_bandwidth_meV": 149, "fastest_magnon_speed_km_per_s": 24, "mean_spins_with_what_they_induce_μB": {"Mn": 3.06}, "chief_couplings": [{"pair": "Mn–Mn", "distance_Å": 3.74, "neighbours": 4, "spins": "parallel", "J_meV": 16.7}, {"pair": "Mn–Mn", "distance_Å": 5.29, "neighbours": 4, "spins": "parallel", "J_meV": 15.3}, {"pair": "Mn–Mn", "distance_Å": 5.52, "neighbours": 8, "spins": "opposed", "J_meV": -2.1}, {"pair": "Mn–Mn", "distance_Å": 7.48, "neighbours": 4, "spins": "parallel", "J_meV": 4.5}, {"pair": "Mn–Mn", "distance_Å": 7.64, "neighbours": 16, "spins": "opposed", "J_meV": -0.9}, {"pair": "Mn–Mn", "distance_Å": 8.36, "neighbours": 8, "spins": "parallel", "J_meV": -2.3}, {"pair": "Mn–Mn", "distance_Å": 10.58, "neighbours": 4, "spins": "parallel", "J_meV": 1.5}]}, "ground_state": {"method": "r²SCAN", "program": "dft", "energy_above_hull_meV_per_atom": 170, "magnetic_order": "antiferromagnetic"}, "notes_on_the_results": {"notes": ["With all its spins parallel, the crystal lies 7.8 meV per spin above this order in r²SCAN, which is far less than in the model. So its spins don't follow the model, and none of these values can be relied on.", "In this calculation it is a metal. The moment on Ni (0.16 μB) counts as induced, and not as a spin. Induced moments are by Hirshfeld's partitioning.", "All of one atom's couplings add up to: Mn +173 meV. In such a sum each counts as positive where it favours this order. The model fades them out between 12 and 24 Å, and each sum is of the faded ones, though the chief couplings are given whole. In the model, parallel spins lie 31 meV per spin above this order, with the structure held.", "In the model this order is stable against every small turn, so no spiral, canting or other order lies lower.", "The magnons are from linear spin-wave theory without anisotropy. The higher magnons would be broadened by the electrons' spin flips.", "The response is on a k-mesh of 845 points, with a smearing of 0.1 eV.", "A metal's distant couplings converge slowly. In our test on 142 metals of up to 16 atoms, by the force theorem, a k-mesh 1.5 times as fine, with the couplings faded out by 36 Å, changed the mean-field temperature by a median 1%. It changed those stiffnesses and magnon speeds that we would give as values by a median 3%, and one in ten by over 14%, and it reversed the order's stability against small turns in 9 of the metals.", "The remaining notes are on the crystal's structure and ground state.", "Against the structure on which the magnetic orders were first compared, the lowest one's relaxation strains the crystal by up to 1.6%."]}, "run_times": {"this_property": ["r²SCAN single point (10 atoms, 100 k-points, spin-polarised, light settings): 13 s on 4 vCPUs (Intel Xeon).", "r²SCAN single point with exchange couplings (10 atoms, 845 k-points, spin-polarised): 11 min on 8 vCPUs (Intel Xeon).", "UppASD, classical Heisenberg Monte Carlo temperature scan with the model's ground state and spin waves (2 spins and 844 couplings per cell, supercells of some thousands of spins): 6.2 min on 2 vCPUs (AMD EPYC).", "Together these used 1.7 vCPU-hours."]}}